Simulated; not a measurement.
{"conductor": "Cu (fcc)", "grain_boundary": "asymmetric 52.2° boundary (3 -4 0)/(2 -11 10) (Σ75)", "guest": "O", "series": ["O at the asymmetric 52.2° boundary (3 -4 0)/(2 -11 10) (Σ75) of Cu (fcc)", "8.34 guests per nm² at the asymmetric 52.2° boundary (3 -4 0)/(2 -11 10) (Σ75) of Cu (fcc)"], "method_of_the_energies": "Plane-wave PAW DFT in our DFT code, at 0 K, without vibrations or spin–orbit coupling. The periodic cell has 265 atoms, and two boundaries about 16 Å apart, which an inversion makes alike. r²SCAN relaxed its atoms (to 0.015 eV/Å, on a coarser mesh, and without the program's test for saddles) and its third vector. The energies are single points on a mesh of 20 k-points in the whole zone, in a single layer along the normal, with a Gaussian smearing of 0.15 eV extrapolated to none, and with the search for lower electronic states on. Those in PBEsol and RPBE are on r²SCAN's structures, scaled evenly to each method's own bulk volume. The plane waves fade out smoothly around 540 eV in r²SCAN, 510 eV in PBEsol and 510 eV in RPBE. The segregation energy is the mean cost of moving a guest to the boundary from the perfect crystal, so a negative one favours the boundary. In the perfect crystal the guest has the lowest of 3 forms that r²SCAN relaxed, in holes that a learned potential proposed or in an atom's place. That cell is fixed, and has 144 sites and 78 k-points. Any of the host's atoms that are gained or lost count at the bulk's energy. The clean boundary has the same cutoffs and k-points.", "method_of_the_resistance": "Landauer transmission at zero bias between two semi-infinite perfect crystals, from plane-wave PAW DFT in our DFT code, in r²SCAN, PBEsol and LAK (the meta-GGA of Lebeda, Aschebrock and Kümmel), all on one structure. The junction's potential comes from a slab of 386 atoms, with about 15 Å or more of each crystal, k-points that span 38 Å or more, a Gaussian smearing of 0.1 eV and no search for lower electronic states. Each crystal's potential comes from a bulk run of its own. The plane waves fade out smoothly around 540 eV in r²SCAN, 510 eV in PBEsol and 570 eV in LAK. The conductance per area, G, is averaged over the electrons' energies at 300 K, with the atoms at rest, and is summed over 62 inequivalent k-points in r²SCAN, on a fixed mesh of 12×10. With G₁ and G₂ the perfect crystals' ballistic conductances, the specific resistance is 1/G − (1/G₁ + 1/G₂)/2, a formula that takes the arriving electrons' directions to be randomised. 1 fΩ m² is 10⁻¹⁵ Ω m². The junction is one boundary of the periodic cell, cut midway to the next on each side, and not relaxed again. The program's second, refined self-consistent run was left out.", "structure_found_by": "The clean boundary is the lowest that r²SCAN relaxed after a search on learned potentials. Each of its repeats was given 8 guests. 2 independent searches, and one more from their best, made 2,824 trials on the learned NEP89 and PET-MAD-XS, many with annealing, that varied the guests' places and the host's atoms. The learned PET-MAD ranked the best, and another learned potential annealed the lowest again. r²SCAN relaxed 10 candidates, and this is the lowest that ended soundly, as the relaxation's mesh ranked them. No larger repeat was tried, and the search kept the boundary to a layer about 10 Å thick. The host could rebuild, so the added resistance includes any change of the host's own form, and the segregation energy any gain that the clean boundary's search had missed.", "tests": "For three lone O and C atoms at such boundaries in Ru and Cu, finer meshes at the boundary changed the segregation energy by at most 0.025 eV (2.5%). A finer sum over k-points, with 15 Å of each crystal in place of 11, changed the added resistance by at most 3% of itself. Thicker grains weren't tested with a guest. Without one, grains about 1.7 times as thick changed the resistance by 7% in MoSi2, by 4% in Cu and by under 2% in seven other conductors. On 15 ordered grain boundaries in 11 conductors, 25 Å of each crystal in the slab changed the resistance by at most 0.5%. As a second code, SIESTA with TBtrans repeated 21 of our smaller general boundaries and faults in PBEsol, on the same structures and by the same formula. Of those, 9 had guests, and all were drawn at random. Our DFT code's whole resistance differed from SIESTA's by a median 0.9%, and by at most 19%.", "lab_check": "We found no usable measurement of what a known amount of an impurity adds to a boundary's resistance. On elemental metals' clean boundaries this method missed its lab check, as in earlier studies, since real polycrystals resisted up to several times as much. These energies haven't been compared with measurements.", "geometry": {"chosen": "At random, from the boundaries with unlike planes on the two sides that fit a small periodic cell, are turned by over 15° and lie over 10° from a symmetric one, leaving out those near Σ3 to Σ11. It stands for a general boundary, but isn't a draw from a real film's.", "lower grain": {"plane": "(3 -4 0)", "along_x": "[4 3 1]"}, "upper grain": {"plane": "(2 -11 10)", "along_x": "[5 0 -1]"}, "disorientation_deg": 52.2, "that_smallest_equivalent_rotation's_axis_from_the_boundary's_normal_deg": 90, "sigma": 75, "largest_strain_of_either_grain_in_the_plane_percent": 0.0, "r²SCAN_lattice_constants_A": [3.576, 3.576, 3.576]}, "doubts": ["Some of these results are doubtful; see the notes after them."], "guests_per_nm2": 8.34, "segregation_energy_eV": {"r²SCAN": -1.28, "PBEsol": -1.27, "RPBE": -1.09}, "resistance": {"r²SCAN": {"specific_resistance_fOhm_m2": 1.77, "conductance_per_fOhm_m2": 0.3806, "perfect_crystal's_ballistic_conductance_per_fOhm_m2": 1.17, "percent_of_channels_reflected": 67.4, "percent_that_must_reflect_for_want_of_a_channel_at_the_same_wavevector_of_this_cell": 3.0, "change_in_the_resistance_on_every_other_k_point_percent": -0.3}, "PBEsol": {"specific_resistance_fOhm_m2": 1.64, "conductance_per_fOhm_m2": 0.4013, "perfect_crystal's_ballistic_conductance_per_fOhm_m2": 1.17, "percent_of_channels_reflected": 65.7, "percent_that_must_reflect_for_want_of_a_channel_at_the_same_wavevector_of_this_cell": 3.0, "change_in_the_resistance_on_every_other_k_point_percent": -0.2}, "LAK": {"specific_resistance_fOhm_m2": 1.85, "conductance_per_fOhm_m2": 0.3695, "perfect_crystal's_ballistic_conductance_per_fOhm_m2": 1.17, "percent_of_channels_reflected": 68.3, "percent_that_must_reflect_for_want_of_a_channel_at_the_same_wavevector_of_this_cell": 3.0, "change_in_the_resistance_on_every_other_k_point_percent": -0.3}}, "its_range_across_methods_as_percent_of_their_mean": 12.1, "resistivity_that_one_such_boundary_across_a_line_every_10_nm_would_add_uOhm_cm": {"r²SCAN": 17.7, "PBEsol": 16.4, "LAK": 18.5}, "the_clean_boundary": {"r²SCAN_energy_J_m2": 0.93, "specific_resistance_fOhm_m2": {"r²SCAN": 0.196, "PBEsol": 0.195, "LAK": 0.202}}, "added_resistance": {"fOhm_m2": {"r²SCAN": 1.576, "PBEsol": 1.442, "LAK": 1.647}, "as_percent_of_the_clean": {"r²SCAN": 804.4, "PBEsol": 738.6, "LAK": 816.1}, "agreement": "Every method has the resistance rise.", "fOhm_m2_on_every_other_k_point": {"r²SCAN": 1.568, "PBEsol": 1.435, "LAK": 1.639}}, "the_boundary": {"about": "In r²SCAN, against the perfect crystal with as many atoms. An atom is disturbed if its dozen or so nearest neighbours lie, as a root mean square, over 0.25 Å from their places on either side. Those counts, the distances and the holes are of the host's atoms alone. A guest's neighbours reach to 1.25 times its shortest bond to another element, allowing for the atoms' sizes.", "guests": [{"height_over_the_boundary's_plane_A": 0.2, "neighbours_A": [["Cu", 1.85], ["Cu", 1.96], ["Cu", 1.99], ["Cu", 1.99]], "Voronoi_volume_A3": 10.1, "Bader_charge_e": -1.1}, {"height_over_the_boundary's_plane_A": 0.0, "neighbours_A": [["Cu", 1.87], ["Cu", 1.96], ["Cu", 1.97], ["Cu", 2.0]], "Voronoi_volume_A3": 10.5, "Bader_charge_e": -1.09}, {"height_over_the_boundary's_plane_A": -0.3, "neighbours_A": [["Cu", 1.87], ["Cu", 1.93], ["Cu", 2.01], ["Cu", 2.24], ["Cu", 2.29]], "Voronoi_volume_A3": 10.0, "Bader_charge_e": -1.11}, {"height_over_the_boundary's_plane_A": -0.8, "neighbours_A": [["Cu", 1.87], ["Cu", 1.99], ["Cu", 2.04], ["Cu", 2.07], ["Cu", 2.23]], "Voronoi_volume_A3": 10.4, "Bader_charge_e": -1.1}, {"height_over_the_boundary's_plane_A": -0.5, "neighbours_A": [["Cu", 1.87], ["Cu", 1.98], ["Cu", 2.03], ["Cu", 2.15], ["Cu", 2.34]], "Voronoi_volume_A3": 10.0, "Bader_charge_e": -1.11}, {"height_over_the_boundary's_plane_A": 0.1, "neighbours_A": [["Cu", 1.87], ["Cu", 2.01], ["Cu", 2.01], ["Cu", 2.08], ["Cu", 2.1]], "Voronoi_volume_A3": 9.6, "Bader_charge_e": -1.1}, {"height_over_the_boundary's_plane_A": 0.7, "neighbours_A": [["Cu", 1.87], ["Cu", 1.98], ["Cu", 1.99], ["Cu", 2.04], ["Cu", 2.12]], "Voronoi_volume_A3": 9.9, "Bader_charge_e": -1.11}, {"height_over_the_boundary's_plane_A": 0.1, "neighbours_A": [["Cu", 1.9], ["Cu", 1.92], ["Cu", 1.98], ["Cu", 2.04], ["Cu", 2.06]], "Voronoi_volume_A3": 8.6, "Bader_charge_e": -1.13}], "the_guest_in_the_bulk": {"sort": "an added atom", "neighbours_A": [["Cu", 1.96], ["Cu", 1.96], ["Cu", 1.97], ["Cu", 1.97], ["Cu", 1.97], ["Cu", 1.97]], "Voronoi_volume_A3": 7.6, "Bader_charge_e": -1.17}, "with_the_guests": {"repeat's_area_A2": 95.9, "excess_volume_A3_per_A2": 0.89, "disturbed_atoms_per_nm2": 43.8, "thickness_of_their_layer_A": 7.5, "change_in_pairs_within_3.05_A_per_nm2": {"Cu–Cu": -37.5}, "shortest_distances_A": {"Cu–Cu": {"here": 2.35, "in_the_bulk": 2.53}}, "roomiest_hole's_distance_to_its_atoms_A": {"here": 2.2, "in_the_bulk": 1.79}}, "clean": {"repeat's_area_A2": 95.9, "excess_volume_A3_per_A2": 0.21, "disturbed_atoms_per_nm2": 38.6, "thickness_of_their_layer_A": 5.9, "change_in_pairs_within_3.05_A_per_nm2": {"Cu–Cu": -10.4}, "shortest_distances_A": {"Cu–Cu": {"here": 2.29, "in_the_bulk": 2.53}}, "roomiest_hole's_distance_to_its_atoms_A": {"here": 2.0, "in_the_bulk": 1.79}}}, "structure": {"repeat_in_the_plane_A": [[9.1162, 0.0, 0.0], [2.1037, 10.5187, 0.0]], "lower_crystal": {"fills_the_heights_below_A": -0.179, "vectors_A": [[0.7012, 3.5062, 0.0], [-8.415, 3.5062, 0.0], [-2.4544, 0.4909, 0.3576]], "atoms_A": [["Cu", 0.701, 3.506, 0.0]]}, "atoms_between_A": [["Cu", 1.401, 7.014, -0.005], ["Cu", 0.0, 0.0, 0.0], ["Cu", 0.703, 3.504, 0.005], ["Cu", 8.06, 7.497, 0.329], ["Cu", 7.359, 3.996, 0.355], ["Cu", 6.664, 0.498, 0.382], ["Cu", 5.611, 7.986, 0.696], ["Cu", 4.209, 0.988, 0.727], ["Cu", 4.906, 4.489, 0.727], ["Cu", 3.157, 8.484, 1.074], ["Cu", 2.46, 4.98, 1.077], ["Cu", 1.754, 1.469, 1.088], ["Cu", 9.816, 8.984, 1.415], ["Cu", 9.112, 5.462, 1.42], ["Cu", 8.407, 1.97, 1.431], ["Cu", 7.358, 9.468, 1.75], ["Cu", 6.655, 5.949, 1.794], ["Cu", 5.959, 2.457, 1.819], ["Cu", 4.901, 9.957, 2.102], ["Cu", 4.219, 6.455, 2.158], ["Cu", 3.498, 2.936, 2.179], ["Cu", 1.756, 6.944, 2.471], ["Cu", 1.048, 3.434, 2.486], ["Cu", 2.447, 10.451, 2.491], ["Cu", 8.415, 7.428, 2.798], ["Cu", 7.696, 3.936, 2.869], ["Cu", 7.012, 0.429, 2.902], ["Cu", 5.971, 7.926, 3.202], ["Cu", 4.55, 0.897, 3.215], ["Cu", 5.253, 4.406, 3.251], ["Cu", 2.835, 4.917, 3.568], ["Cu", 3.497, 8.419, 3.585], ["Cu", 2.07, 1.378, 3.63], ["Cu", 10.159, 8.9, 3.912], ["Cu", 9.477, 5.416, 3.916], ["Cu", 8.733, 1.895, 3.924], ["Cu", 7.737, 9.38, 4.206], ["Cu", 6.996, 5.94, 4.308], ["Cu", 6.295, 2.37, 4.373], ["Cu", 5.221, 9.849, 4.552], ["Cu", 4.595, 6.453, 4.686], ["Cu", 3.815, 2.789, 4.693], ["Cu", 1.403, 3.41, 4.927], ["Cu", 2.148, 6.864, 4.955], ["Cu", 2.755, 10.34, 5.012], ["Cu", 8.725, 7.356, 5.256], ["Cu", 8.082, 3.947, 5.363], ["Cu", 7.345, 0.332, 5.474], ["Cu", 4.885, 0.689, 5.668], ["Cu", 5.635, 4.411, 5.735], ["Cu", 6.33, 8.01, 5.782], ["Cu", 3.227, 4.818, 6.026], ["Cu", 3.826, 8.439, 6.127], ["Cu", 2.487, 1.03, 6.206], ["Cu", 9.113, 1.901, 6.292], ["Cu", 10.473, 8.675, 6.372], ["Cu", 9.82, 5.445, 6.421], ["Cu", 7.336, 5.921, 6.781], ["Cu", 6.745, 2.45, 6.816], ["Cu", 4.383, 2.722, 7.054], ["O", 6.804, 9.522, 7.117], ["Cu", 4.883, 6.297, 7.172], ["Cu", 1.956, 3.073, 7.245], ["O", 9.839, 10.245, 7.495], ["Cu", 8.144, 8.331, 7.636], ["O", 9.732, 7.349, 7.686], ["Cu", 2.571, 10.44, 7.739], ["Cu", 5.623, 0.613, 7.973], ["O", 3.97, 7.833, 7.99], ["O", 1.646, 4.924, 8.086], ["O", 2.286, 0.154, 8.1], ["O", 9.463, 2.351, 8.168], ["Cu", 2.633, 6.547, 8.234], ["Cu", 8.376, 3.841, 8.319], ["Cu", 5.804, 4.279, 8.372], ["O", 7.456, 5.422, 8.702], ["Cu", 3.38, 4.147, 8.818], ["Cu", 5.896, 9.467, 8.885], ["Cu", 3.424, 1.576, 8.938], ["Cu", 6.352, 7.02, 9.09], ["Cu", 6.907, 2.122, 9.393], ["Cu", 9.512, 10.11, 9.439], ["Cu", 9.791, 7.574, 9.603], ["Cu", 0.999, 5.046, 9.895], ["Cu", 1.312, 2.541, 9.896], ["Cu", 4.157, 8.032, 9.975], ["Cu", 1.655, 0.028, 10.0], ["Cu", 4.586, 5.587, 10.245], ["Cu", 4.862, 3.038, 10.346], ["Cu", 5.22, 0.555, 10.413], ["Cu", 7.688, 8.603, 10.44], ["Cu", 8.013, 6.027, 10.653], ["Cu", 8.349, 3.539, 10.89], ["Cu", 8.701, 1.06, 10.947], ["Cu", 2.063, 9.078, 11.002], ["Cu", 2.441, 6.593, 11.114], ["Cu", 2.792, 4.065, 11.295], ["Cu", 3.102, 1.572, 11.414], ["Cu", 5.577, 9.587, 11.419], ["Cu", 5.946, 7.123, 11.582], ["Cu", 6.258, 4.57, 11.756], ["Cu", 6.61, 2.08, 11.89], ["Cu", 9.077, 10.092, 11.931], ["Cu", 9.422, 7.595, 12.029], ["Cu", 9.777, 5.105, 12.252], ["Cu", 1.02, 2.597, 12.368], ["Cu", 1.355, 0.094, 12.449], ["Cu", 3.832, 8.125, 12.504], ["Cu", 4.174, 5.626, 12.692], ["Cu", 4.521, 3.101, 12.85], ["Cu", 4.861, 0.605, 12.921], ["Cu", 7.332, 8.641, 13.007], ["Cu", 7.664, 6.129, 13.137], ["Cu", 8.012, 3.627, 13.334], ["Cu", 8.366, 1.124, 13.441], ["Cu", 10.824, 9.14, 13.517], ["Cu", 2.071, 6.655, 13.628], ["Cu", 2.421, 4.147, 13.787], ["Cu", 2.761, 1.639, 13.919], ["Cu", 5.221, 9.661, 13.968], ["Cu", 5.574, 7.169, 14.09], ["Cu", 5.915, 4.66, 14.254], ["Cu", 6.264, 2.148, 14.399], ["Cu", 8.724, 10.176, 14.465], ["Cu", 9.075, 7.671, 14.551], ["Cu", 9.427, 5.177, 14.716], ["Cu", 0.656, 2.671, 14.859], ["Cu", 1.009, 0.168, 14.96], ["Cu", 3.474, 8.193, 15.031], ["Cu", 3.819, 5.693, 15.181], ["Cu", 4.162, 3.181, 15.337], ["Cu", 4.515, 0.683, 15.44], ["Cu", 6.969, 8.707, 15.516], ["Cu", 7.323, 6.205, 15.644]], "upper_crystal": {"fills_the_heights_above_A": 15.729, "vectors_A": [[9.1162, 0.0, 0.0], [2.1037, 10.5187, 0.0], [0.3506, -2.5011, 0.1192]], "atoms_A": [["Cu", 7.32, 6.203, 15.669]]}}, "notes_on_the_results": {"doubts": ["Fewer than two of the independent searches ended on a form that r²SCAN puts within 0.03 J/m² of this one, so a lower one may well exist."]}, "run_times": ["search for the boundary's low forms, on the learned potentials NEP89, PET-MAD-XS and PET-MAD, 3 runs: 4,222 to 4,707 s each on 32 vCPUs (AMD EPYC).", "anneals by molecular dynamics, and relaxations with a learned potential, and not DFT (265 atoms): 311 s on one shared H100.", "r²SCAN relaxation of a form of the boundary, in our DFT code, 10 runs (265 atoms): 15 to 29 s each on one H200.", "r²SCAN single points of the grains' perfect crystals, in our DFT code, 2 runs (1 atoms): 8 to 14 s each on one H200.", "r²SCAN relaxation of the clean boundary, in our DFT code (249 atoms): 11 s on one H200.", "relaxations of the guest in the perfect crystal's holes, on the learned potential PET-MAD (145 atoms): 118 s on 16 vCPUs (AMD EPYC).", "r²SCAN relaxation of the guest in the perfect crystal, in our DFT code, 3 runs (144 to 145 atoms): 145 to 305 s each on 16 vCPUs (AMD EPYC).", "r²SCAN single point of the perfect supercell, in our DFT code (144 atoms): 45 s on 16 vCPUs (AMD EPYC).", "r²SCAN single point of the guest in the perfect crystal, in our DFT code (145 atoms): 108 s on one H200.", "r²SCAN single point of the perfect supercell, in our DFT code (144 atoms): 127 s on one H200.", "PBEsol relaxation of the bulk, in our DFT code (1 atoms): 6 s on 16 vCPUs (AMD EPYC).", "PBEsol single point of the guest in the perfect crystal, in our DFT code (145 atoms): 56 s on one H200.", "PBEsol single point of the perfect supercell, in our DFT code (144 atoms): 35 s on one H200.", "RPBE relaxation of the bulk, in our DFT code (1 atoms): 6 s on 16 vCPUs (AMD EPYC).", "RPBE single point of the guest in the perfect crystal, in our DFT code (145 atoms): 69 s on one H200.", "RPBE single point of the perfect supercell, in our DFT code (144 atoms): 41 s on one H200.", "r²SCAN single point of the bicrystal with its guests, in our DFT code (265 atoms): 94 s on one H200.", "PBEsol single point of the bicrystal with its guests, in our DFT code (265 atoms): 52 s on one H200.", "PBEsol single points of the grains' perfect crystals, in our DFT code (1 atoms): 14 s on one H200.", "RPBE single point of the bicrystal with its guests, in our DFT code (265 atoms): 57 s on one H200.", "RPBE single points of the grains' perfect crystals, in our DFT code (1 atoms): 12 s on one H200.", "r²SCAN single point of the bicrystal, in our DFT code (249 atoms): 128 s on one H200.", "PBEsol single point of the bicrystal, in our DFT code (249 atoms): 43 s on one H200.", "RPBE single point of the bicrystal, in our DFT code (249 atoms): 45 s on one H200.", "r²SCAN transmission in our DFT code, 2 runs (378 to 386 atoms): 236 to 252 s each on one H200.", "PBEsol transmission in our DFT code, 2 runs (378 to 386 atoms): 217 to 226 s each on one H200.", "LAK transmission in our DFT code, 2 runs (378 to 386 atoms): 264 to 271 s each on one H200.", "r²SCAN relaxation of the boundary with its guests taken out again, in our DFT code (249 atoms): 28 s on one H200."]}